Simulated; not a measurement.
{"formula": "MnSiF6·6H2O", "space_group": "P-3", "property": "relaxed structure and formation energy", "method": {"name": "r²SCAN+U+rVV10 (U = 1.7 eV on Mn)", "program": "dft", "known_error": "On molecular and organic crystals with hydrogen in our tests, none with a Hubbard U, it put 14 formation energies 0.1 eV per atom below their measured enthalpies, and made volumes 5% too small, on average. Its competing phases and elements may have used any of our builds. Put on one zero, their energies agreed within 0.13 meV per atom in nine of ten, but about one magnetic run in fifty ended in another state."}, "notes": ["The hull is built from a list of measured and predicted phases of these elements, in the same method. Most of those were relaxed by a learned potential and then loosely by DFT, which in a few left the potential's cell as it was.", "The energies of the metals with a U, and of O₂, F₂ and Cl₂, each have a shift that is fitted to measured formation enthalpies.", "In our tests on fluorides of Cr and Co, the method favoured the metal's higher valence by about 0.2 eV per metal atom, which bears on the energy above the hull.", "The formation energy leaves out zero-point energy, which matters with so much hydrogen.", "A label such as Mn1 counts that element's sites, in the structure's order.", "Our list of phases has no other structure of this formula, so none was compared.", "The relaxed crystal is itself among the listed phases, one from the Materials Project.", "In our tests on oxides of divalent Mn or Ni, the gap in r²SCAN with a U was mostly too narrow, by up to 1.8 eV.", "r²SCAN+U+rVV10 can choose the wrong magnetic order, or give one to a crystal that really has none."], "caution": "Some of these results are doubtful; see the notes after them.", "structure": {"cell": {"a": 9.467, "c": 9.732}, "sites": [["Mn", "1a", 0, 0, 0], ["Mn", "2d", "1/3", "2/3", 0.3153], ["H", "6g", 0.0224, 0.1919, 0.7751], ["H", "6g", 0.0166, 0.5201, 0.2104], ["H", "6g", 0.1363, 0.6185, 0.0904], ["H", "6g", 0.1375, 0.3116, 0.8881], ["H", "6g", 0.1988, 0.8442, 0.4372], ["H", "6g", 0.1665, 0.4817, 0.5449], ["Si", "1b", 0, 0, 0.5], ["Si", "2d", "1/3", "2/3", 0.8183], ["O", "6g", 0.0397, 0.2063, 0.8737], ["O", "6g", 0.1274, 0.5643, 0.1771], ["O", "6g", 0.1703, 0.4631, 0.4471], ["F", "6g", 0.0266, 0.8684, 0.3998], ["F", "6g", 0.1741, 0.5381, 0.7175], ["F", "6g", 0.2052, 0.6982, 0.918]], "relaxed_in": "r²SCAN+U+rVV10 (U = 1.7 eV on Mn)", "before_relaxation": {"source": "a measured one from the Crystallography Open Database", "space_group": "P-3", "cell": {"a": 9.672, "c": 9.834}, "sites": [["Mn", "1a", 0, 0, 0], ["Mn", "2d", "1/3", "2/3", 0.3307], ["H", "6g", 0.026, 0.21, 0.781], ["H", "6g", 0.031, 0.498, 0.213], ["H", "6g", 0.12, 0.58, 0.128], ["H", "6g", 0.13, 0.31, 0.899], ["H", "6g", 0.161, 0.794, 0.444], ["H", "6g", 0.176, 0.46, 0.525], ["Si", "1b", 0, 0, 0.5], ["Si", "2d", "1/3", "2/3", 0.8285], ["O", "6g", 0.0672, 0.2025, 0.8709], ["O", "6g", 0.1307, 0.594, 0.198], ["O", "6g", 0.1993, 0.4612, 0.4589], ["F", "6g", 0.02, 0.8691, 0.3998], ["F", "6g", 0.1817, 0.535, 0.7288], ["F", "6g", 0.2017, 0.6859, 0.9246]]}}, "values": {"formation_energy_eV_per_atom": -1.774, "energy_above_hull_meV_per_atom": 0, "band_gap_eV": 4.02, "gap_is_direct": true, "least_direct_gap_eV": 4.02, "density_g_per_cm3": 2.01, "volume_Å3_per_atom": 9.68, "magnetic_order": "ferromagnetic", "kind_of_order_is_decided_in_this_method": false, "net_moment_μB_per_formula_unit": 5.0, "dimensions_of_bonding": 0, "is_polar": false, "nearest_neighbours_Å": {"H–O": 0.97, "Si–F": 1.69, "Mn–O": 2.16}, "neighbours": {"Mn1 and Mn2": "6 O at 2.16 to 2.18 Å [MnO₆ octahedron, angles 84 to 104°]", "H1, H3, H5 and H6": "1 O at 0.97 Å, facing 1 F at 1.75 to 1.82 Å (O–H···F 160 to 174°)", "H2 and H4": "1 O at 0.97 Å, facing 1 F at 1.75 Å (O–H···F 173 to 175°)", "Si1 and Si2": "6 F at 1.69 to 1.70 Å [SiF₆ octahedron]", "O1, O2 and O3": "2 H at 0.97 Å (107 to 108° apart) and 1 Mn at 2.16 to 2.18 Å", "F1, F2 and F3": "1 Si at 1.69 to 1.70 Å"}, "lowest_mixture_of_other_formulas": [{"formula": "(H3O)2SiF6·4H2O", "space_group": "P2_1/c", "share_of_atoms": 0.692, "formation_energy_eV_per_atom": -1.656, "structure_is_from": "the Materials Project"}, {"formula": "MnF2·4H2O", "space_group": "Pca2_1", "share_of_atoms": 0.192, "formation_energy_eV_per_atom": -1.461, "structure_is_by_analogy": true}, {"formula": "MnF2", "space_group": "Pbcn", "share_of_atoms": 0.077, "formation_energy_eV_per_atom": -2.944, "structure_is_from": "the Materials Project"}, {"formula": "SiO2", "space_group": "P3_221", "share_of_atoms": 0.038, "formation_energy_eV_per_atom": -3.09, "structure_is_from": "the Materials Project"}], "energy_above_that_mixture_meV_per_atom": -1}, "measured": ["The calculation began from the structure of COD 2006328 (Torii et al., Acta Crystallographica C, 1997, doi:10.1107/S0108270196015454).", "Measured on MnSiF6(H2O)6 (hexagonal): density 1.903 g/cm³."], "notes_on_the_results": {"notes": ["DFT reaches this structure both by itself and after a learned potential has taken the relaxation's first steps. No distortion of lower symmetry was looked for, except any that an order of spins or orbitals brings, so the crystal may be unstable against one.", "The lowest orders that were compared lie within 1 meV per magnetic atom of each other, so in this method the crystal would order only below about 10 K, if at all, unless other pairs of spins couple more strongly.", "Its volume ends 5% smaller than in the measured structure from which it began. The calculation leaves out thermal and zero-point expansion.", "The strongest bonds, judged by their lengths, form separate MnO₆H₁₂ and SiF₆ groups, and the shortest contact between those is H–F at 1.75 Å. Between atoms other than H it is O–F at 2.72 Å.", "The formation energy is relative to Mn's fitted energy, H₂ molecules, diamond Si, O₂'s fitted energy and F₂'s fitted energy.", "The MnF₂ in the mixture lies 3 meV per atom below its usual form, which is in space group P4_2/mnm (COD 9007535).", "The magnetic order is undecided, since the lowest states are too close to rank with confidence.", "The gap depends on the order: in r²SCAN+U+rVV10 and on the same k-points, another state, with a net moment of 1.7 μB per formula unit, has a gap that is 0.05 eV wider.", "Occupations of the d shells' natural orbitals, out of 1 for each spin, with U = 1.7 eV on Mn: Mn1, majority 1.00 × 3, 0.99 × 2 and minority 0.08 × 2, 0.02 × 2, 0.01; Mn2, majority 1.00 × 3, 0.99 × 2 and minority 0.08 × 2, 0.02 × 2, 0.01.", "The band gap is direct, at Γ. Both edges of the gap belong to the majority spin."]}, "run_times": {"relaxation_and_ground_state": ["The learned potential PET-OMat, first guess at the structure, which DFT may not use (78 atoms): 21 s on 4 vCPUs (AMD EPYC).", "r²SCAN+U+rVV10 single point, 14 runs (spin-polarised): from 11 s (78 atoms, 9 k-points, light settings) to 82 s (156 atoms, 16 k-points, light settings) on 16 vCPUs (Intel Xeon), summing to 7.7 min.", "r²SCAN+U+rVV10 relaxation, 6 runs (spin-polarised): from 61 s (78 atoms, 9 k-points, 9 steps) to 3.3 min (156 atoms, 32 k-points, 2 steps) on 16 vCPUs (Intel Xeon), summing to 11 min.", "r²SCAN+U+rVV10 single point with band energies, 2 runs (78 atoms, 4×4×4 k-mesh, spin-polarised): 67 s (bands at 11 k-points) and 96 s (bands at 37 k-points) on 16 vCPUs (Intel Xeon).", "Together these used 5.9 vCPU-hours."]}}